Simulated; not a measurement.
{"property": "how strain changes a hop's barrier", "host": "α-quartz", "formula": "SiO2", "defect": "S on a site of O paired with a vacancy of O", "symbol": "S_O–v_O", "method": "Plane-wave PAW DFT, in a supercell of 144 sites with one k-point away from Γ, Gaussian smearing of 0.01 eV and no symmetry, at 0 K and without vibrations, dispersion or spin–orbit coupling. The starts are the lowest form and the highest saddle of the lowest path for long-range travel that a search with elastic bands had found in r²SCAN, without strain and with an older build. That path keeps the vacancy within 4.6 Å of the guest. r²SCAN relaxed the atoms to 0.005 eV/Å without strain, and to 0.01 at each strain of the series. The saddle, to twice those forces, came from a minimum-mode search that tested its curvature and order once but not its ends, and was mostly followed by relaxations across that mode and our own Newton steps along it. HSE06 and PBEsol each moved the atoms again, without strain. Each method has its own lattice and elastic constants, and its cutoff's middle is 570 eV in r²SCAN, 510 eV in HSE06 and 510 eV in PBEsol. Each relaxed cell was searched for lower electronic states. A strained one starts from the unstrained structure and magnetic order, so another form may come lower under strain. Dipoles come from the stress less the perfect supercell's, averaged over the defect's own symmetry.", "known_error": "This kind missed its check against measurements. The main methods missed five measured migration volumes, all small, by 93% of their mean size on average. Only one was in a host with a gap, germanium, where r²SCAN has the right sign but over twice the size. No saddle's anisotropy was checked. A migration volume can depend on the supercell's size, mostly in oxides and Ge. In r²SCAN a larger supercell changed 13 of 77 migration volumes by over 10% and 0.5 Å³, with a median of 19% among those. Ten of them were among the 32 in oxides, and two among the five in Ge.", "definitions": "Strain and stress are positive in tension. The conventional cell's a lies along x and its b in the plane of x and y, and tensors are listed as xx, yy, zz, yz, xz and xy. The elastic dipole is minus the formation energy's slope in the strain, with the atoms' chemical potentials fixed. The relaxation volume is that energy's slope in the pressure, where 1 Å³ is 6.24 meV/GPa. It's the crystal's change of volume at a fixed number of sites. An atom's listed neighbours are only its nearest, and may leave out bonds that are over about a tenth longer. So these volumes and the series leave out the new site that a vacancy's atom may take elsewhere, which its formation volume and enthalpy would include. The barrier is the saddle's energy over the lowest form's, which needn't lie beside it, and leaves out the defect's formation. The migration dipole is the saddle's less the mean over the lowest form's orientations, and a positive migration volume means that pressure raises the barrier. Under biaxial strain the crystal is a film on the named plane with a free face, and under uniaxial stress a bar along the named direction with free sides, both by linear elasticity. Slopes are for the printed orientation under each equivalent plane or direction. The series takes at each sign the one that lowers the energy most, as if the defect could turn, and does so for the form and the saddle separately, so it gives the easiest copy of this hop, which needn't be enough for long-range travel. The barrier's slopes hold only while a strain splits the lowest form's orientations by less than kT.", "notes": ["In this host relaxation volumes, and the slopes that follow from them, can depend on the supercell's size. In r²SCAN a larger supercell changed 5 of 14 tested states' relaxation volumes in this host by 12 to 26%.", "Another saddle on the path lay within 0.15 eV of this one, and could become the highest under strain.", "Another form lay within 0.15 eV of the lowest, and could fall below it under strain.", "This charge needn't be the stable one at a given Fermi level.", "Without strain, one such path runs only along one line, or any equivalent one, and the search found none as low that spreads further.", "In r²SCAN the search for lower electronic states lowered the saddle by 0.34 eV, and the values are for that lower state."], "host_crystal": {"space_group": "P3_221", "a_b_c_Å": {"r²SCAN": [4.919, 4.919, 5.416], "HSE06": [4.982, 4.982, 5.467], "PBEsol": [4.949, 4.949, 5.441]}, "volume_per_atom_Å3": {"r²SCAN": 12.61, "HSE06": 13.06, "PBEsol": 12.82}, "bulk_modulus_GPa": {"r²SCAN": 38, "HSE06": 32, "PBEsol": 31}, "elastic_constants_in_r²SCAN_GPa": {"C11": 86, "C12": 9, "C13": 12, "C14": 18, "C24": -18, "C33": 106, "C44": 59, "C56": 18, "C66": 39}, "band_gap_eV": {"r²SCAN": 6.61, "HSE06": 7.7, "PBEsol": 5.73}, "gap_under_pressure_meV_per_GPa": {"r²SCAN": 93.1, "HSE06": 105.0, "PBEsol": 78.1}}, "lowest_form": {"charge": 0, "net_spin_μB": 0, "structure_in_r²SCAN": {"point_group_within_0.1_Å": "1", "in_words": "One S has 2 Si at 2.10 to 2.11 Å, and lies 0.66 Å from a site of O, which in the perfect crystal has 2 neighbours at a mean 1.61 Å. A site of O, which in the perfect crystal has 2 neighbours at a mean 1.61 Å, is empty, with 2 Si at 1.34 to 1.40 Å from its middle. The host's other largest moves are Si by 0.44 Å and O by 0.38 Å.", "nearest_atoms_Å": ["S -0.28 -1.00 -0.54", "Si 1.28 0.17 0.21", "Si 0.37 1.93 1.59", "Si 0.18 -2.47 -1.99", "O -0.19 3.24 0.83"]}, "Bader_charges_and_volumes_in_r²SCAN": "S -1.46 e and 29.1 Å³; the perfect host's O -1.68 e and 17.6 Å³; the perfect host's Si +3.37 e and 2.7 Å³", "elastic_dipole_eV": {"r²SCAN": [2.2, 2.4, 2.5, -0.3, 6.6, 6.0], "HSE06": [1.6, 1.4, 1.5, 0.1, 6.6, 7.1], "PBEsol": [1.3, 1.6, 1.7, -0.3, 6.3, 5.6]}, "relaxation_volume_Å3": {"r²SCAN": 9.9, "HSE06": 7.5, "PBEsol": 7.9}}, "saddle": {"charge": 0, "net_spin_μB": 0, "structure_in_r²SCAN": {"point_group_within_0.1_Å": "1", "in_words": "One S has 2 Si at 2.08 Å, and lies 0.64 Å from a site of O, which in the perfect crystal has 2 neighbours at a mean 1.61 Å. One O lies between the sites, with 1 Si at 1.63 Å and 1 Si at 1.88 Å. One Si has 3 O at 1.62 to 1.64 Å, and lies 0.60 Å from a site of Si, which in the perfect crystal has 4 neighbours at a mean 1.61 Å. A site of O, which in the perfect crystal has 2 neighbours at a mean 1.61 Å, is empty, with 1 Si at 1.61 Å and 1 Si at 2.16 Å from its middle. A site of O, which in the perfect crystal has 2 neighbours at a mean 1.61 Å, is empty, with 2 Si at 1.25 to 1.31 Å from its middle. The host's other largest moves are O by 0.49 Å, O by 0.44 Å, Si by 0.43 Å and O by 0.43 Å. The largest moments, in μB, are -0.38 on Si, 0.25 on Si and 0.12 on O.", "nearest_atoms_Å": ["S -0.66 1.05 -2.79", "O 0.07 -0.17 0.07", "Si 0.39 -0.54 1.63", "Si 1.92 -0.11 -0.28", "Si -2.53 -0.07 -0.45", "O -0.51 -1.79 2.12", "O 0.07 0.70 2.64", "Si 1.00 2.11 -2.13", "Si -0.13 -0.49 -4.10", "O 3.41 0.05 0.42", "O 0.26 3.40 -1.50", "O -1.04 -0.19 -5.40"]}, "Bader_charges_and_volumes_in_r²SCAN": "S -1.46 e and 28.0 Å³; O -1.69 e and 17.1 Å³; Si +2.49 e and 10.0 Å³", "elastic_dipole_eV": {"r²SCAN": [-7.1, 9.1, 5.7, -1.1, 5.5, 3.3], "HSE06": [-8.3, 8.3, 4.3, -0.6, 5.8, 3.9], "PBEsol": [-8.6, 7.7, 4.7, -1.2, 5.1, 3.0]}, "relaxation_volume_Å3": {"r²SCAN": 9.5, "HSE06": 6.3, "PBEsol": 5.0}}, "hop": {"largest_moves_between_its_ends": "O by (-2.1, 0.5, -0.2) Å", "barrier_eV": {"r²SCAN": 4.81, "HSE06": 5.08, "PBEsol": 4.43}, "migration_dipole_eV": {"r²SCAN": [-9.4, 6.8, 3.2, -1.1, 5.5, 3.3], "HSE06": [-9.8, 6.8, 2.8, -0.6, 5.8, 3.9], "PBEsol": [-10.1, 6.2, 3.1, -1.2, 5.1, 3.0]}, "migration_volume_Å3": {"r²SCAN": -0.4, "HSE06": -1.1, "PBEsol": -2.9}, "slopes_of_the_barrier": {"meV_per_%_of_biaxial_strain": {"(0 0 1)": {"r²SCAN": 34, "HSE06": 33, "PBEsol": 44}}, "meV_per_%_of_strain_under_uniaxial_stress": {"[1 0 0]": {"r²SCAN": 105, "HSE06": 100, "PBEsol": 107}, "[1 1 0]": {"r²SCAN": -48, "HSE06": -42, "PBEsol": -38}, "[0 1 0]": {"r²SCAN": -14, "HSE06": -10, "PBEsol": -12}}}, "classical_rates_with_an_assumed_prefactor_of_1e13_per_s": {"at_400_°C": {"log10_of_hops_per_s": {"r²SCAN": -23.0, "HSE06": -25.0, "PBEsol": -20.1}, "factor_at_1_GPa_of_pressure": {"r²SCAN": 1.0, "HSE06": 1.1, "PBEsol": 1.4}, "range_of_the_methods_in_decades": 4.9}}}, "agreement_of_the_methods": "Each of the defect's volumes and slopes has 3 methods. Of the 7 that aren't close to zero, they agree on every sign, and their range is a median 24% of the largest size.", "series_in_r²SCAN": {"hydrostatic_pressure": {"volume_change_%": [-1.5, 0.0, 1.5], "pressure_GPa": [0.59, 0.0, -0.55], "lowest_form": {"change_in_formation_energy_meV": [37, 0, -34], "mean_distance_from_S_to_its_2_nearest_Si_Å": [2.098, 2.102, 2.106], "mean_distance_from_an_empty_site_of_O_to_its_neighbours_Å": [1.375, 1.37, 1.364]}, "saddle": {"change_in_formation_energy_meV": [35, 0, -33], "mean_distance_from_S_to_its_2_nearest_Si_Å": [2.079, 2.082, 2.085], "mean_distance_from_an_empty_site_of_O_to_its_neighbours_less_any_that_has_left_its_site_Å": [1.583, 1.58, 1.579]}, "barrier_eV": [4.812, 4.814, 4.815]}, "biaxial_strain_on_(0 0 1)": {"strain_%": [-2.0, -1.0, 0.0, 1.0, 2.0], "stress_GPa": [-2.01, -0.96, 0.0, 0.89, 1.7], "volume_change_per_unit_strain": 1.77, "lowest_form": {"change_in_formation_energy_meV": [86, 41, 0, -39, -76], "mean_distance_from_S_to_its_2_nearest_Si_Å": [2.095, 2.098, 2.102, 2.106, 2.11], "mean_distance_from_an_empty_site_of_O_to_its_neighbours_Å": [1.386, 1.378, 1.37, 1.362, 1.353]}, "saddle": {"change_in_formation_energy_meV": [3, 4, 0, -9, -24], "mean_distance_from_S_to_its_2_nearest_Si_Å": [2.075, 2.079, 2.082, 2.086, 2.089], "mean_distance_from_an_empty_site_of_O_to_its_neighbours_less_any_that_has_left_its_site_Å": [1.592, 1.586, 1.58, 1.576, 1.573]}, "barrier_eV": [4.731, 4.776, 4.814, 4.844, 4.865]}, "uniaxial_stress_along_[1 0 0]_unless_another_is_named": {"strain_%": [-1.0, 0.0, 1.0], "stress_GPa": [-0.77, 0.0, 0.77], "volume_change_per_unit_strain": 0.74, "lowest_form": {"direction": ["[0 1 0]", null, "[1 1 0]"], "change_in_formation_energy_meV": [-20, 0, -58], "mean_distance_from_S_to_its_2_nearest_Si_Å": [2.101, 2.102, 2.105], "mean_distance_from_an_empty_site_of_O_to_its_neighbours_Å": [1.38, 1.37, 1.371]}, "saddle": {"direction": ["[1 0 0]", null, "[1 1 0]"], "change_in_formation_energy_meV": [-90, 0, -64], "mean_distance_from_S_to_its_2_nearest_Si_Å": [2.082, 2.082, 2.084], "mean_distance_from_an_empty_site_of_O_to_its_neighbours_less_any_that_has_left_its_site_Å": [1.584, 1.58, 1.578]}, "barrier_eV": [4.744, 4.814, 4.808]}}, "run_times": ["r²SCAN relaxation and search for lower states of the perfect supercell, in the DFT code (144 atoms): 97 s on 8 vCPUs (AMD EPYC).", "r²SCAN relaxation and search for lower states, in the DFT code (143 atoms): 120 s on 8 vCPUs (AMD EPYC).", "r²SCAN relaxations and searches for lower states under strain of the perfect supercell, in the DFT code, 5 runs (144 atoms): 147 to 279 s each on 8 vCPUs (AMD EPYC).", "r²SCAN relaxations and searches for lower states under strain, in the DFT code (143 atoms): 621 s on 8 vCPUs (AMD EPYC).", "r²SCAN saddle search and search for lower states, in the DFT code (143 atoms): 3,867 s on 8 vCPUs (Intel Xeon).", "r²SCAN saddle searches and searches for lower states under strain, in the DFT code (143 atoms): 1,830 s on 8 vCPUs (AMD EPYC).", "HSE06 relaxation and search for lower states of the perfect supercell, in the DFT code (144 atoms): 24 s on one H200.", "HSE06 relaxation and search for lower states, in the DFT code (143 atoms): 1,155 s on 8 vCPUs (Intel Xeon).", "HSE06 saddle search and search for lower states, in the DFT code (143 atoms): 28,835 s on 8 vCPUs (Intel Xeon).", "PBEsol relaxation and search for lower states of the perfect supercell, in the DFT code (144 atoms): 44 s on 8 vCPUs (AMD EPYC).", "PBEsol relaxation and search for lower states, in the DFT code (143 atoms): 48 s on 8 vCPUs (AMD EPYC).", "PBEsol saddle search and search for lower states, in the DFT code (143 atoms): 319 s on 8 vCPUs (AMD EPYC)."]}